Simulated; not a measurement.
{"formula": "ScMn2Pd9", "space_group": "P4/mmm", "property": "orbital make-up of the electronic states", "method": {"name": "r²SCAN, with Löwdin's projections of the states", "program": "our DFT code", "known_error": "In our tests on 61 crystals, our DFT code and VASP agreed within 0.05 eV on a centre and 1 point on a share nine times in ten, but another choice of orbitals often changes a share by 10 to 60% of itself, and typically moves a centre by 0.1 eV, or by 0.3 for an early metal's d and 0.7 for a metal's p."}, "notes": ["Our DFT code projects the states on free atoms' orbitals, made orthogonal by Löwdin's method, and our own script averages over energy, so counts and shares are approximate.", "A shell's centre is the mean energy of the middle 80% of its filled states, over all its element's atoms, and its marks are the means around their 10% and 90% points. Its count includes its share of the bonds, so a formally empty shell has one too.", "Energies are from the Fermi level, and states are counted down to −12 eV, or −17 for Sc 3d. A shell may have gaps between its marks, so its centre is a mean and needn't be a level. Weight in a distant band can pull a mark far out, and the centre too.", "Densities of states are of both spins, and are converged to about 5%, except beside narrow peaks and in dips. Those at the Fermi level are averaged over about 0.1 eV, so beside a steep edge they take in its tail.", "The rest of the states lies in shells that aren't named, such as most elements' outer s, or in no orbital, as between the atoms. Most metals' empty p shells aren't projected on, so their neighbours' counts and shares take in part of that weight.", "The d shell of Sc is wide enough to take in part of the neighbours' states, so its weight in the filled states and at the Fermi level can be too high.", "The remaining notes are on the crystal's structure and ground state.", "r²SCAN can give a metal moments that are too large, or that the real one lacks, and can choose the wrong order."], "structure": {"cell": {"a": 3.928, "c": 11.772}, "sites": [["Sc", "1a", 0, 0, 0], ["Mn", "2g", 0, 0, 0.3367], ["Pd", "1c", 0.5, 0.5, 0], ["Pd", "2e", 0, 0.5, 0.5], ["Pd", "2h", 0.5, 0.5, 0.3348], ["Pd", "4i", 0, 0.5, 0.1706]], "relaxed_in": "r²SCAN", "starting_structure": "a calculated one from the Alexandria database"}, "values": {"filled_shells": {"Sc 3d": {"electrons_per_atom": 1.7, "centre_eV": -2.68, "lower_mark_eV": -4.6, "upper_mark_eV": -0.6}, "Mn 3d": {"electrons_per_atom": 5.4, "centre_eV": -2.95, "lower_mark_eV": -4.7, "upper_mark_eV": -1.1}, "Pd 4d": {"electrons_per_atom": 9.4, "centre_eV": -2.71, "lower_mark_eV": -4.6, "upper_mark_eV": -0.8}}, "states_at_the_fermi_level_per_eV_per_atom": 0.71, "mean_states_per_eV_per_atom_in_ranges_from_the_fermi_level": {"−1.5 to 0 eV": 1.3, "−0.3 to 0 eV": 0.95, "0 to 0.3 eV": 0.52, "0 to 1.5 eV": 0.27}, "shares_at_the_fermi_level_percent": {"Pd 4d": 73, "Mn 3d": 5, "Sc 3d": 4, "the rest": 18}, "states_at_the_fermi_level_per_eV_per_atom_of_its_element": {"Sc 3d": 0.33, "Mn 3d": 0.2, "Pd 4d": 0.69}}, "ground_state": {"method": "r²SCAN", "program": "our DFT code", "energy_above_hull_meV_per_atom": 5, "magnetic_order": "antiferromagnetic"}, "notes_on_the_results": {"notes": ["Within 1.5 eV of the Fermi level the density of states, per eV and atom and averaged over about 0.1 eV, is highest (2.14) at the lower end of that range. Within 1.5 eV of the Fermi level it is lowest (0.13) at the upper end of that range."]}, "run_times": {"this_property": ["Our DFT code, r²SCAN single point with density of states (24 atoms, 243 k-points, 867-point k-mesh for the density of states, spin-polarised): 2.1 min on 16 vCPUs (Intel Xeon)."]}}